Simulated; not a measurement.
{"series": "Guests making the same hops into vacancies of amorphous W₅₀Si₂₀N₃₀, in which only the guest changes", "guest": "Mg", "host": "amorphous W₅₀Si₂₀N₃₀", "what": "One Mg atom on a site of W, hopping into a vacancy of that site's element beside it. A real glass needn't diffuse by vacancies, which can close up, above all when it's warm.", "method": "Plane-wave PAW DFT in our DFT code, in neutral cells at the host's own lattice, with a Gaussian smearing of 0.1 eV and no vibrational terms. r²SCAN relaxed the atoms to about 0.025 eV/Å, and ran climbing-image elastic bands to 0.06, at the one k-point (¼, ¼, ¼) and without the program's default test that a top has only one unstable direction. Its energies are single points with a search for lower electronic states, on a shifted 2×2×2 mesh, with a smooth cutoff centred on 510 eV, and are extrapolated to no smearing. PBEsol and RPBE have the same structures, scaled to the host's volume in that functional, with no relaxation or search of their own, so a very low barrier can come out negative. They start from r²SCAN's state, or for a foreign guest from V to Ni afresh, with a moment on it.", "search": "The learned potential PET-MAD-S 1.6 tried 24 random vacancies, each with up to three of its nearest like atoms. 24 stayed open at both ends of a hop with a barrier, and each took its easiest such hop. r²SCAN ran 12 of them for the host's own atom, and these are among those that it confirmed. So they aren't a fair sample of all its sites, and probably favour that atom over a guest. A guest starts from that atom's band. The potential also relaxed three bowed paths for it, and r²SCAN ran the lowest that went another way, if that was about as low. Other neighbours' hops, and the vacancy's way back round the guest, weren't tried.", "definitions": "The substitution energy is that of exchanging a host atom for the guest, with both elements as reservoirs. It and the binding count from any lower state to which the host relaxed once its atom was put back (host_settled_by_eV). A vacancy's formation energy is against its own element too. The binding is positive where the guest makes the vacancy cheaper to form. The barrier is the path's top over its start. The activation over the host's own atom is the guest's barrier, less that atom's on the same hop and less the binding. An element's reference is its crystal, relaxed in each functional: hexagonal close-packed Mg; body-centred cubic W. A rate is (kT/h) exp(−barrier/kT), with that prefactor assumed, for a guest that is already at the start. It ignores the hop back, and so is no rate of diffusion. Neighbours lie within 0.45 Å of the sum of the two covalent radii. Charges and volumes are Bader's, and are null where the program warned of unstable basins at or beside the guest, and for Be, whose charges proved erratic. Moments are Hirshfeld's, and in a host that is otherwise no magnet a small one on the cell alone may be an artefact. atoms_near lists those within 3.6 Å of the guest, by their x, y and z from it in Å. band is at the one k-point, and gives each image's distance of the guest from its start in Å, and its energy in eV. Of the other bands, an unfinished one was usually stopped as too high, so its top is no saddle, and one to no well ends under 0.05 eV below its top. band's_warnings are the program's own codes. estimated_change_at_a_relaxed_volume_eV comes from the pressures and the bulk modulus, and isn't included in any value.", "lab_check": "This sort of host hasn't been checked. In metallic glasses, changes between guests in the main method's mean activation over the host's own atom missed those in measured activation energies of diffusion by 105% of their size.", "known_errors": "Sites differ, and one guest's barriers in one host scatter by a median 60% of their mean. A missed path leaves a barrier too high. Twice as many bowed paths from another seed moved 48 barriers by a mean of 0.000 eV (0.0% of their mean size). Going from the one k-point to the mesh moved 1309 barriers of voids and vacancies by a mean of 0.05 eV (5% of their mean size), and a 3×3×3 mesh then moved 16 voids' barriers by a mean of 0.02 eV (1% of their mean size). VASP's r²SCAN, on the same structures, differed from 23 barriers by a mean of 0.005 eV (0.5% of their mean size). The test of a top's order left 13 voids' barriers unchanged, 12 of them in metallic glasses. Three more, in trial cells of nitrides, gave no comparison, as the repeat found a lower start. No larger cell was tried.", "note": "These cells have only 0.4 to 0.9 N beside each Si, against 2.2 to 3.2 in our W–Si–N glasses with more N. So fast a quench may leave too few Si–N bonds, and the effect on these values is untested.", "the_host": {"cells": "3 periodic cells with no surface, chosen from four or five for a low energy and no strong Bragg peak, though so small a cell can be partly ordered or demixed. Learned potentials quenched them from the melt (NEP89, under 1 GPa, at about 8 and 30 K/ps; PET-MAD-S 1.6 at about 200 K/ps), with springs to keep hot anions from pairing. The learned PET-MAD-S 1.6 annealed each briefly and kept whichever of 340 or more local disturbances, swaps of unlike atoms among them, lowered it, and r²SCAN relaxed it to about zero stress. Such a glass can still settle further, and a deposited film can be more porous, less pure or crystalline.", "atoms_in_a_cell": {"N": 33, "Si": 22, "W": 55}, "in_r²SCAN_without_spin": {"density_g_cm3": 13.04, "one_cell's_rough_bulk_modulus_GPa": 250, "states_at_the_Fermi_level_per_eV_and_atom": 0.35, "mean_Bader_charges_e": {"N": -1.6, "Si": 0.22, "W": 0.87}}}, "over_the_hops": {"on_W_sites": {"substitution_energy_eV": {"count": 4, "mean": {"r²SCAN": -0.04, "PBEsol": 0.2, "RPBE": 0.03}, "r²SCAN's_range": [-0.99, 1.12], "r²SCAN's_standard_error": 0.44, "methods'_agreement_beyond_0.05_eV": {"on_each_member's_sign": {"agree": 2, "disagree": 1, "too_close_to_tell": 1}, "on_each_pair's_order": {"agree": 6, "disagree": 0}}}, "binding_to_the_vacancy_eV": {"count": 2, "mean": {"r²SCAN": 0.33, "PBEsol": 0.31, "RPBE": 0.31}, "r²SCAN's_range": [0.06, 0.6], "r²SCAN's_standard_error": 0.27, "methods'_agreement_beyond_0.05_eV": {"on_each_member's_sign": {"agree": 1, "disagree": 0, "too_close_to_tell": 1}, "on_each_pair's_order": {"agree": 1, "disagree": 0}}}, "barrier_eV": {"count": 3, "mean": {"r²SCAN": 0.41, "PBEsol": 0.34, "RPBE": 0.31}, "r²SCAN's_range": [0.17, 0.56], "r²SCAN's_standard_error": 0.12, "methods'_agreement_beyond_0.05_eV": {"on_each_member's_sign": {"agree": 2, "disagree": 0, "too_close_to_tell": 1}, "on_each_pair's_order": {"agree": 2, "disagree": 0, "too_close_to_tell": 1}}}, "activation_over_the_host's_own_atom_eV": {"count": 2, "mean": {"r²SCAN": -1.87, "PBEsol": -1.94, "RPBE": -1.79}, "r²SCAN's_range": [-2.6, -1.14], "r²SCAN's_standard_error": 0.73, "methods'_agreement_beyond_0.05_eV": {"on_each_member's_sign": {"agree": 2, "disagree": 0}, "on_each_pair's_order": {"agree": 1, "disagree": 0}}}}}, "hops": [{"hop": 1, "cell": 1, "between_sites_of": "W", "no_barrier": "The guest hardly rests at its start, as its path rises by under 0.05 eV, on the band or in the single points.", "no_binding": "The guest's places with and without the vacancy are 1.6 Å apart, so the difference between two sites might count as binding.", "doubts": ["At the start, the guest lies over 1 Å from its place in the hop of the host's own atom."], "substitution_energy_eV": {"r²SCAN": -0.24, "PBEsol": 0.0, "RPBE": -0.2}, "barrier_of_the_host's_own_atom_eV": {"r²SCAN": 0.62, "PBEsol": 0.72, "RPBE": 0.6}, "vacancy's_formation_energy_with_no_guest_eV": {"r²SCAN": 0.87, "PBEsol": 1.11, "RPBE": 0.58}, "in_r²SCAN": {"with_no_vacancy": {"distance_from_the_site_Å": 0.2, "neighbours": {"N": {"count": 4, "shortest_Å": 2.15, "mean_Å": 2.18}, "Si": {"count": 2, "shortest_Å": 2.75, "mean_Å": 2.77}, "W": {"count": 5, "shortest_Å": 2.75, "mean_Å": 3.02}}, "charge_e": 1.68, "volume_Å³": 5.0, "moment_μB": 0.0}, "at_the_start": {"neighbours": {"N": {"count": 3, "shortest_Å": 2.06, "mean_Å": 2.2}, "W": {"count": 6, "shortest_Å": 2.91, "mean_Å": 3.14}}, "charge_e": 1.68, "volume_Å³": 6.1, "moment_μB": 0.0}}}, {"hop": 2, "cell": 2, "between_sites_of": "W", "barrier_eV": {"r²SCAN": 0.17, "PBEsol": -0.04, "RPBE": 0.16}, "end_over_start_eV": {"r²SCAN": 0.03, "PBEsol": -0.24, "RPBE": 0.1}, "substitution_energy_eV": {"r²SCAN": 1.12, "PBEsol": 1.23, "RPBE": 1.09}, "binding_to_the_vacancy_eV": {"r²SCAN": 0.6, "PBEsol": 0.6, "RPBE": 0.56}, "activation_over_the_host's_own_atom_eV": {"r²SCAN": -2.6, "PBEsol": -2.56, "RPBE": -2.49}, "barrier_of_the_host's_own_atom_eV": {"r²SCAN": 2.16, "PBEsol": 1.92, "RPBE": 2.09}, "vacancy's_formation_energy_with_no_guest_eV": {"r²SCAN": 1.07, "PBEsol": 1.34, "RPBE": 0.92}, "log10_of_the_hop's_rate_per_s": {"100 °C": {"r²SCAN": 10.6, "PBEsol": 12.9, "RPBE": 10.7, "spread": 2.3}, "400 °C": {"r²SCAN": 11.9, "PBEsol": 13.1, "RPBE": 12.0, "spread": 1.2}}, "in_r²SCAN": {"with_no_vacancy": {"distance_from_the_site_Å": 0.2, "neighbours": {"N": {"count": 1, "shortest_Å": 1.95, "mean_Å": 1.95}, "Si": {"count": 3, "shortest_Å": 2.61, "mean_Å": 2.64}, "W": {"count": 8, "shortest_Å": 2.72, "mean_Å": 3.04}}, "charge_e": 1.62, "volume_Å³": 4.8, "moment_μB": 0.0}, "at_the_start": {"neighbours": {"N": {"count": 1, "shortest_Å": 1.98, "mean_Å": 1.98}, "Si": {"count": 3, "shortest_Å": 2.64, "mean_Å": 2.68}, "W": {"count": 7, "shortest_Å": 2.86, "mean_Å": 3.07}}, "charge_e": 1.63, "volume_Å³": 5.2, "moment_μB": 0.0, "atoms_near": "N 1.83 0.74 -0.18; Si -2.24 0.81 1.14; Si -0.59 -1.34 -2.20; Si -0.93 -2.54 0.46; W -2.63 -0.83 -0.74; W 1.12 -1.71 2.00; W -0.19 1.04 2.72; W 1.37 2.69 0.15; Si -1.01 2.76 0.88; Si 2.62 0.46 -1.67; W 1.28 -2.73 -1.13; W 2.61 0.68 1.85; W -2.30 2.10 -1.19; N 2.55 -1.33 -1.77; W -2.16 -1.23 2.46"}, "at_the_top": {"neighbours": {"N": {"count": 1, "shortest_Å": 2.0, "mean_Å": 2.0}, "Si": {"count": 4, "shortest_Å": 2.55, "mean_Å": 2.75}, "W": {"count": 6, "shortest_Å": 2.84, "mean_Å": 3.15}}, "charge_e": 1.64, "volume_Å³": 5.6, "moment_μB": 0.0, "atoms_near": "N 1.89 0.16 0.65; Si -0.51 -2.04 -1.44; Si -2.06 0.24 1.83; Si -0.86 2.20 1.53; N -1.61 0.72 -2.22; W -2.30 1.59 -0.50; W 1.56 2.23 0.90; Si 2.75 -0.24 -0.81; W -2.55 -1.37 -0.05; Si -0.74 -3.03 1.19; W -0.17 3.32 -0.77; W -0.04 0.56 3.38; N 2.60 -2.02 -0.95; W 1.18 -1.85 2.65"}, "moving_most_across_the_top": "the guest", "at_the_end": {"neighbours": {"N": {"count": 2, "shortest_Å": 2.11, "mean_Å": 2.23}, "Si": {"count": 2, "shortest_Å": 2.77, "mean_Å": 2.86}, "W": {"count": 9, "shortest_Å": 2.81, "mean_Å": 3.05}}, "charge_e": 1.66, "volume_Å³": 5.4, "moment_μB": 0.0}, "jump_Å": 2.78, "neighbours_left_behind": 8, "other_atoms_that_moved_over_1_Å": [], "band": [[0.0, 0.0], [0.1, 0.08], [0.1, 0.11], [0.4, 0.18], [0.9], [1.4, 0.19], [1.8, 0.12], [2.3, 0.08], [2.8, 0.04]], "moved_with_spin": false, "rise_in_the_cell's_pressure_from_start_to_top_GPa": -1.02, "estimated_change_at_a_relaxed_volume_eV": {"barrier": -0.03}}}, {"hop": 3, "cell": 2, "between_sites_of": "W", "no_binding": "Beside the vacancy the guest led to an arrangement that is lower for the host's own atom too, and that gain would count as binding.", "doubts": ["Some of these results are doubtful; see the notes after them."], "barrier_eV": {"r²SCAN": 0.56, "PBEsol": 0.53, "RPBE": 0.34}, "end_over_start_eV": {"r²SCAN": 0.56, "PBEsol": 0.53, "RPBE": 0.34}, "substitution_energy_eV": {"r²SCAN": -0.99, "PBEsol": -0.61, "RPBE": -0.82}, "barrier_of_the_host's_own_atom_eV": {"r²SCAN": 0.49, "PBEsol": 0.6, "RPBE": 0.44}, "log10_of_the_hop's_rate_per_s": {"100 °C": {"r²SCAN": 5.3, "PBEsol": 5.7, "RPBE": 8.3, "spread": 3.0}, "400 °C": {"r²SCAN": 9.0, "PBEsol": 9.2, "RPBE": 10.6, "spread": 1.6}}, "in_r²SCAN": {"with_no_vacancy": {"distance_from_the_site_Å": 0.3, "neighbours": {"N": {"count": 4, "shortest_Å": 2.0, "mean_Å": 2.06}, "W": {"count": 8, "shortest_Å": 2.81, "mean_Å": 3.09}}, "charge_e": 1.7, "volume_Å³": 4.8, "moment_μB": 0.0}, "at_the_start": {"neighbours": {"N": {"count": 4, "shortest_Å": 1.98, "mean_Å": 2.09}, "W": {"count": 6, "shortest_Å": 2.91, "mean_Å": 3.08}}, "charge_e": 1.71, "volume_Å³": 5.2, "moment_μB": 0.0, "atoms_near": "N 1.53 -1.23 0.27; N -1.42 1.35 0.49; N -1.15 -1.83 -0.07; N -0.10 0.30 -2.19; W -1.32 -1.37 -2.20; W 0.63 -2.89 0.23; W 1.38 1.69 -2.11; W -1.73 0.82 2.37; N 0.54 -2.46 -1.83; W -0.20 3.02 0.85; Si 1.98 1.96 1.77; N 2.91 0.53 -1.49; W -1.72 -2.21 1.91; W 3.40 -0.90 -0.03; W -1.63 1.56 -2.79"}, "at_the_top": {"neighbours": {"N": {"count": 2, "shortest_Å": 2.0, "mean_Å": 2.12}, "Si": {"count": 2, "shortest_Å": 2.71, "mean_Å": 2.81}, "W": {"count": 5, "shortest_Å": 2.84, "mean_Å": 2.97}}, "charge_e": 1.64, "volume_Å³": 5.8, "moment_μB": 0.0}, "moving_most_across_the_top": "Si, 5.9 Å from the guest", "at_the_end": {"neighbours": {"N": {"count": 2, "shortest_Å": 2.0, "mean_Å": 2.12}, "Si": {"count": 2, "shortest_Å": 2.71, "mean_Å": 2.81}, "W": {"count": 5, "shortest_Å": 2.84, "mean_Å": 2.97}}, "charge_e": 1.64, "volume_Å³": 5.8, "moment_μB": 0.0}, "jump_Å": 2.27, "neighbours_left_behind": 7, "other_atoms_that_moved_over_1_Å": ["Si 1.5"], "band": [[0.0, 0.0], [0.2, 0.07], [0.8, 0.29], [1.3, 0.34], [1.8, 0.41], [2.1, 0.44], [2.2, 0.54], [2.2, 0.45], [2.3, 0.5], [2.3, 0.55], [2.3, 0.57]], "band's_warnings": ["barrier_unreliable"], "moved_with_spin": false, "rise_in_the_cell's_pressure_from_start_to_top_GPa": 0.45, "estimated_change_at_a_relaxed_volume_eV": {"barrier": 0.0}}, "notes_on_the_results": {"doubts": ["The motion across the top is chiefly that of other atoms, so the barrier of the hopping atom's own step may differ.", "The end lies under 0.05 eV below the top, on the band or in the single points, so the guest may fall straight back.", "At the start, a host atom lies over 1 Å from its place in the hop of the host's own atom."]}}, {"hop": 4, "cell": 3, "between_sites_of": "W", "barrier_eV": {"r²SCAN": 0.51, "PBEsol": 0.52, "RPBE": 0.42}, "end_over_start_eV": {"r²SCAN": 0.07, "PBEsol": 0.07, "RPBE": 0.04}, "substitution_energy_eV": {"r²SCAN": -0.07, "PBEsol": 0.19, "RPBE": 0.04}, "binding_to_the_vacancy_eV": {"r²SCAN": 0.06, "PBEsol": 0.03, "RPBE": 0.07}, "activation_over_the_host's_own_atom_eV": {"r²SCAN": -1.14, "PBEsol": -1.33, "RPBE": -1.09}, "barrier_of_the_host's_own_atom_eV": {"r²SCAN": 1.58, "PBEsol": 1.82, "RPBE": 1.44}, "vacancy's_formation_energy_with_no_guest_eV": {"PBEsol": 1.72, "RPBE": 1.43}, "log10_of_the_hop's_rate_per_s": {"100 °C": {"r²SCAN": 6.0, "PBEsol": 5.9, "RPBE": 7.2, "spread": 1.3}, "400 °C": {"r²SCAN": 9.3, "PBEsol": 9.2, "RPBE": 10.0, "spread": 0.8}}, "in_r²SCAN": {"with_no_vacancy": {"distance_from_the_site_Å": 0.3, "neighbours": {"N": {"count": 2, "shortest_Å": 2.04, "mean_Å": 2.14}, "Si": {"count": 3, "shortest_Å": 2.57, "mean_Å": 2.69}, "W": {"count": 7, "shortest_Å": 2.86, "mean_Å": 2.98}}, "charge_e": 1.66, "volume_Å³": 4.9, "moment_μB": 0.0}, "at_the_start": {"neighbours": {"N": {"count": 2, "shortest_Å": 2.04, "mean_Å": 2.14}, "Si": {"count": 3, "shortest_Å": 2.63, "mean_Å": 2.73}, "W": {"count": 6, "shortest_Å": 2.83, "mean_Å": 2.97}}, "charge_e": 1.64, "volume_Å³": 5.2, "moment_μB": 0.0, "atoms_near": "N -0.15 -0.16 -2.03; N 1.41 -1.60 0.66; Si -1.40 0.79 2.09; Si -2.56 0.86 -0.38; W 2.67 0.07 0.94; Si 1.45 2.39 -0.53; W 1.69 0.55 -2.23; W -0.28 -2.89 0.49; W -2.48 -1.31 0.91; W 0.56 -1.07 2.77; W -0.28 -2.01 -2.54; N -2.17 1.41 -2.07; W 2.02 -2.66 -1.20"}, "at_the_top": {"neighbours": {"Si": {"count": 2, "shortest_Å": 2.45, "mean_Å": 2.69}, "W": {"count": 6, "shortest_Å": 2.71, "mean_Å": 2.89}}, "charge_e": 1.55, "volume_Å³": 6.1, "moment_μB": 0.0, "atoms_near": "Si -2.12 -1.04 0.67; W 2.26 1.46 0.32; W 2.12 -1.67 -0.46; W -0.10 2.79 -0.10; Si 0.71 1.03 -2.65; N 0.53 -1.14 2.65; W -2.65 1.20 -0.38; W 0.01 -2.73 1.35; W 2.32 -0.69 1.96; N -1.55 2.61 -1.50; N 0.85 -3.28 -0.71"}, "moving_most_across_the_top": "the guest", "at_the_end": {"neighbours": {"N": {"count": 1, "shortest_Å": 2.16, "mean_Å": 2.16}, "Si": {"count": 1, "shortest_Å": 2.48, "mean_Å": 2.48}, "W": {"count": 9, "shortest_Å": 2.76, "mean_Å": 2.99}}, "charge_e": 1.6, "volume_Å³": 5.3, "moment_μB": 0.0}, "jump_Å": 3.31, "neighbours_left_behind": 8, "other_atoms_that_moved_over_1_Å": [], "band": [[0.0, 0.0], [0.1, 0.04], [0.2, 0.09], [0.6, 0.19], [1.1, 0.36], [1.5, 0.4], [1.9, 0.4], [2.2, 0.44], [2.7, 0.29], [3.0, 0.05], [3.3, -0.1]], "moved_with_spin": false, "rise_in_the_cell's_pressure_from_start_to_top_GPa": 0.8, "estimated_change_at_a_relaxed_volume_eV": {"barrier": -0.01}}}], "run_times": ["r²SCAN relaxations and elastic bands in our DFT code, for a hop into a vacancy, 4 runs (109 atoms): 31 to 70 s each on one H200.", "searches for lower electronic states, and single points in r²SCAN, PBEsol and RPBE, in our DFT code, 4 runs (109 atoms): 2,200 to 2,543 s each on 16 vCPUs (AMD EPYC).", "a search for paths on the learned potential PET-MAD-S 1.6, 4 runs (109 atoms): 473 to 667 s each on 4 vCPUs (AMD EPYC).", "r²SCAN relaxations and elastic bands in our DFT code, for a hop into a vacancy, 4 runs (109 atoms): 34 to 84 s each on one H100.", "searches for lower electronic states, and single points in r²SCAN, PBEsol and RPBE, in our DFT code, 8 runs (109 to 110 atoms): 31 to 84 s each on one H100.", "r²SCAN relaxations in our DFT code, of a guest on the host's site, 4 runs (110 atoms): 223 to 794 s each on 8 vCPUs (AMD EPYC 9755, Intel Xeon).", "r²SCAN relaxation of an element's crystal in our DFT code, 2 runs (1 to 2 atoms): 7 to 9 s each on 8 vCPUs (AMD EPYC).", "PBEsol relaxation of an element's crystal in our DFT code, 2 runs (1 to 2 atoms): 6 to 7 s each on 8 vCPUs (AMD EPYC).", "RPBE relaxation of an element's crystal in our DFT code, 2 runs (1 to 2 atoms): 7 to 8 s each on 8 vCPUs (AMD EPYC).", "searches for lower electronic states, and single points in r²SCAN, PBEsol and RPBE, in our DFT code, 3 runs (110 atoms): 29 to 40 s each on one H200."]}